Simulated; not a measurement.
{"formula": "CaFe2Si3", "space_group": "Cmcm", "property": "Bader charges", "method": {"name": "r²SCAN, with Bader's analysis of the density", "program": "our DFT code", "known_error": "In our tests on over 100 crystals, our DFT code's and VASP's mean charges of an element differed by 0.01 e in the median, and by about 0.3 e at most, in perchlorates, where our DFT code's match a calculation with all the electrons."}, "notes": ["Sites are numbered by element in the order of the structure's list, and are given only where an element's atoms differ by 0.05 e or more.", "A Bader charge is not an oxidation state: in a salt it's usually smaller, and in an alloy it also counts how the atoms share the space.", "Our own script averages the atoms' charges, and gives any maximum of the density on a bond between two like atoms of a non-metal or metalloid to those atoms.", "Electrons between the atoms, as in an electride, count as an atom's unless the density has a maximum there.", "The remaining notes are on the crystal's structure and ground state.", "r²SCAN puts the magnetic metals Cr, Fe and Co too low in energy beside many of their compounds, so one that has been made can seem unstable, most of all where that element is among its competing phases.", "r²SCAN can give a metal moments that are too large, or that the real one lacks, and can choose the wrong order."], "values": {"mean_charges_e": {"Ca": 1.35, "Fe": -0.31, "Si": -0.25}, "charges_of_unlike_sites_e": {"Si1": -0.15, "Si2": -0.29}, "mean_basin_volumes_Å3": {"Ca": 13.3, "Fe": 12.9, "Si": 16.4}}, "structure": {"cell": {"a": 9.654, "b": 7.421, "c": 4.927}, "sites": [["Ca", "4c", 0, 0.1597, 0.25], ["Fe", "8e", 0.3008, 0, 0], ["Si", "4c", 0, 0.5741, 0.25], ["Si", "8g", 0.1929, 0.7771, 0.25]], "relaxed_in": "r²SCAN", "starting_structure": "a calculated one from the Alexandria database"}, "ground_state": {"method": "r²SCAN", "program": "our DFT code", "energy_above_hull_meV_per_atom": 21, "magnetic_order": "antiferromagnetic"}, "run_times": {"this_property": ["Our DFT code, r²SCAN single point with Bader charges (12 atoms, 490 k-points, spin-polarised): 53 s on 16 vCPUs (AMD EPYC)."]}}